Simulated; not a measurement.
{"formula": "Ge", "space_group": "Fd-3m", "property": "relaxed structure and ground state", "method": {"name": "optB88-vdW", "program": "VASP 6.6.1", "in_general": "The crystal is relaxed with density functional theory in VASP, a plane-wave PAW code, using optB88-vdW, a nonlocal van der Waals functional, with spin. DFT starts from a learned potential's guess (PET-MAD or PET-OMat) where that lies near the starting structure, and from the starting structure too where the guess goes far. A few collinear magnetic orders are tried wherever a moment survives, and the relaxation keeps the starting symmetry unless such an order lowers it. All this is at 0 K, for perfectly ordered crystals, without zero-point energy, spin–orbit coupling or a Hubbard U. VASP gives the energies, forces and stresses, and our own optimiser moves the atoms and the cell, with the stress corrected for the finite cutoff."}, "structure": {"origin_choice": 2, "cell": {"a": 5.75}, "sites": [["Ge", "8a", 0.125, 0.125, 0.125]], "relaxed_in": "optB88-vdW", "starting_structure": "a measured one from the Crystallography Open Database", "before_relaxation": {"space_group": "Fd-3m", "origin_choice": 2, "cell": {"a": 5.658}, "sites": [["Ge", "8a", 0.125, 0.125, 0.125]]}}, "values": {"volume_Å3_per_atom": 23.76, "density_g_per_cm3": 5.08, "formation_energy_eV_per_atom": 0.0, "band_gap_eV": 0.0, "magnetic_order": "none"}, "measured": ["Measured at 298 K: a = 5.658 Å (Hom et al., Journal of Applied Crystallography, 1975; COD 9011999). The relaxed volume is 5.0% larger."], "notes_on_the_results": {"notes": ["Relaxed Ge: space group Fd-3m, 2 atoms in the primitive cell, 23.76 Å³ per atom, 5.08 g/cm³", "Neighbours: Ge has 4 Ge at 2.49 Å [tetrahedron].", "Formation energy: 0.000 eV per atom, from Ge (space group Fd-3m).", "Magnetism: no moments survive from a start with parallel spins.", "Band gap (optB88-vdW): none, or under 0.05 eV, as the valence and conduction bands touch or nearly do. The density of states at the Fermi level, averaged over about 0.1 eV, is under 0.02 per eV per atom."]}, "run_times": {"this_calculation": ["VASP, optB88-vdW single point (2 atoms, 5×5×5 k-mesh, spin-polarised, light settings): 2.5 min on 16 vCPUs (Intel Xeon).", "The learned potential PET-OMat, finite-difference Hessian to precondition DFT's relaxation, 2 runs (2 atoms): 5 to 7 s each on 4 vCPUs (Intel Xeon).", "VASP, optB88-vdW relaxation, 2 runs (2 atoms, 3 steps): 41 s (1,024 k-points) and 58 s (13×13×13 k-mesh) on 16 vCPUs.", "VASP, optB88-vdW single point with band energies (2 atoms, 1,024 k-points, bands at 371 k-points): 40 s on 16 vCPUs (AMD EPYC).", "Together these used 78 vCPU-minutes."]}}